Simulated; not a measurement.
{"formula": "TiAl", "space_group": "P4/mmm", "property": "dilute substitutional solute", "of": {"solute": "Ge"}, "method": {"name": "r²SCAN supercell, relaxed in a fixed cell and corrected for its strain", "program": "dft", "known_error": "In pure non-magnetic metals, plain r²SCAN missed 22 measured heats of solution by 0.13 eV on average and up to 0.5, 32 changes of volume by 0.6 Å³ and up to 3.8, with transition metals' the worst, and 18 bindings with a vacancy by 0.07 eV and up to 0.2, and all three heats at saturation were 0.3 to 0.7 eV too high; no compound was checked; no magnet was checked in this functional."}, "notes": ["Those differ slightly, which adds to the error of any difference between the runs, and can by itself fail a check.", "One atom of Ge took the place of one of Al or Ti in an antiferromagnetic supercell of 48 atoms that repeats every 9.4 Å, and the atoms were relaxed in the fixed cell. Each of two unlike sites was calculated.", "No site between the atoms was calculated. Each relaxation kept its starting symmetry, so a lower form with less would have been missed. Zero-point motion and the entropy of vibrations are left out."], "caution": "The crystal's structure or ground state is in some doubt; see the notes after the results.", "values": {"replaces": "Al", "heat_of_solution_from_its_element_eV": -0.98, "chemical_potential_of_the_replaced_atom_for_that_heat_from_its_element_eV": -0.74, "heat_of_solution_at_saturation_eV": 0.62, "change_of_volume_Å3_per_solute_atom": -2.4}, "structure": {"cell": {"a": 2.81, "c": 4.075}, "sites": [["Ti", "1a", 0, 0, 0], ["Al", "1d", 0.5, 0.5, 0.5]], "relaxed_in": "r²SCAN", "starting_structure": "a calculated one from the Materials Project"}, "ground_state": {"method": "r²SCAN", "program": "dft", "energy_above_hull_meV_per_atom": 0, "magnetic_order": "antiferromagnetic", "kind_of_order_is_decided_in_this_method": false}, "notes_on_the_results": {"notes": ["Its heat of solution on Al is −0.98 eV, counted from Ge (space group Fd-3m), so dissolving it gives off heat. That is for the growth of the host that favours the solute most, with a chemical potential, counted from the element at 0 K, of −0.74 eV for Al, in equilibrium with solid Ti₃Al from the Materials Project. It would be −0.16 eV on Ti, in the growth that favours each. So those differences aren't site preferences. In a growth in which the host is poorest in Al, the Ge prefers the site of Al to that of Ti by 1.05 eV. In a growth in which the host is poorest in Ti, the Ge prefers the site of Al to that of Ti by 0.60 eV. At saturation the heat on Al is 0.62 eV, with chemical potentials, counted from the elements at 0 K, of −1.39 eV for Ge and −0.52 eV for Al, in equilibrium with solid TiAl₂ from the Materials Project and solid Ti₅Ge₃ from the Materials Project. The higher that is, the less dissolves.", "Relaxing moves the nearest atoms: 4 Al by 0.04 Å outwards on average; 8 Ti by 0.03 Å inwards on average. By the cell's stress and the host's bulk modulus, each atom of Ge would shrink the crystal by 2.4 Å³, or 15% of a mean atom's volume. The Ge has next to no moment.", "The remaining notes are on the crystal's structure and ground state.", "The magnetic order is undecided, since the lowest states are too close to rank with confidence. Only some starts reach its moments, and DFT often gives such a metal moments that the real one lacks, so this one's may not be real."]}, "run_times": {"this_property": ["Choice of a supercell: 3 s on 16 vCPUs (AMD EPYC).", "r²SCAN single point, 4 runs (spin-polarised): from 29 s (4 atoms, 2,520 k-points) to 7.4 min (48 atoms, 210 k-points) on 16 vCPUs (AMD EPYC), summing to 9.0 min.", "r²SCAN relaxation in a fixed cell, with its SCF unconverged (48 atoms, 3×3×3 k-mesh, spin-polarised): 7.2 min on 16 vCPUs (AMD EPYC).", "r²SCAN relaxation in a fixed cell (48 atoms, 3×3×3 k-mesh, spin-polarised, 5 steps): 28 min on 32 vCPUs (AMD EPYC).", "r²SCAN relaxation in a fixed cell, 3 runs (48 atoms, 3×3×3 k-mesh, spin-polarised): from 81 s to 2.3 min (both of those: 4 steps) on 16 vCPUs (AMD EPYC), summing to 5.7 min.", "r²SCAN single point (48 atoms, 210 k-points, spin-polarised): 2.5 h on 16 vCPUs (AMD EPYC).", "Together these used 60 vCPU-hours.", "Its runs, timed or not, include those on the perfect crystal, but not any shared ones behind its elements' energies and its competing phases."]}}